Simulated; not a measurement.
{"formula": "Zn3GaO4", "space_group": "I-42m", "property": "electric field gradients and quadrupole couplings", "method": {"name": "r²SCAN", "program": "dft", "known_error": "In our tests on 74 crystals, 83 quadrupole couplings of various elements lay typically 10% from the measured ones, and within 25% four times in five, though small ones can be far off."}, "notes": ["The gradients are for atoms at rest. Vzz is the tensor's principal value of largest size. A coupling is the size of eQVzz/h, for the isotope's tabulated quadrupole moment Q (Stone, IAEA, INDC(NDS)-0833, 2021). A site's number counts its element's sites in the structure's order."], "caution": "Some of these results are doubtful; see the notes after them.", "values": {"sites": {"Zn1": {"Vzz_1e21_V_per_m2": 2.22, "asymmetry": 0.0, "isotope": "67Zn", "quadrupole_coupling_size_MHz": 6.54, "highest_NQR_line_MHz": 1.96}, "Zn2": {"Vzz_1e21_V_per_m2": -0.99, "asymmetry": 0.0, "isotope": "67Zn", "quadrupole_coupling_size_MHz": 2.92, "highest_NQR_line_MHz": 0.876}, "Ga": {"Vzz_1e21_V_per_m2": -0.1, "asymmetry": 0.0, "Vzz_axis": "along c", "isotope": "69Ga", "quadrupole_coupling_size_MHz": 0.415, "highest_NQR_line_MHz": 0.207}, "O": {"Vzz_1e21_V_per_m2": 2.8, "asymmetry": 0.11, "isotope": "17O", "quadrupole_coupling_size_MHz": 1.73, "highest_NQR_line_MHz": 0.519}}}, "structure": {"cell": {"a": 4.597, "c": 9.18}, "sites": [["Zn", "2a", 0, 0, 0], ["Zn", "4d", 0, 0.5, 0.25], ["Ga", "2b", 0, 0, 0.5], ["O", "8i", 0.238, 0.238, 0.3801]], "relaxed_in": "r²SCAN", "starting_structure": "a calculated one from the Alexandria database"}, "ground_state": {"method": "r²SCAN", "program": "dft", "energy_above_hull_meV_per_atom": 132, "magnetic_order": "none"}, "notes_on_the_results": {"notes": ["At Ga, a coarser mesh of k-points changes the gradient by 13%.", "By Löwdin's projections, Ga's p orbital along the axis of Vzz holds 0.47 electrons, and the two across it 0.47 each on average. These counts move charge from anions to cations, so they compare only between sites with like neighbours, and to about 0.03 electron. In our tests an imbalance of under 0.2 electron followed the gradient poorly.", "At Zn1, Zn2 and O, a coarser mesh of k-points may change the gradient by up to a quarter, or by 0.04 × 10²¹ V/m² where it is small."]}, "run_times": {"this_property": ["r²SCAN single point with electric field gradients (8 atoms, 3,888 k-points): 17 s on 16 vCPUs (AMD EPYC).", "r²SCAN single point with electric field gradients (8 atoms, 2,025 k-points): 35 s on 4 vCPUs (AMD EPYC).", "r²SCAN single point (8 atoms, 972 k-points): 23 s on 4 vCPUs (AMD EPYC).", "Together these used 8.4 vCPU-minutes."]}}